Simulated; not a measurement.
{"formula": "TlBi2Cl7", "space_group": "P-1", "property": "lattice thermal conductivity", "of": {"temperature_K": 600}, "method": {"name": "the phonons' Boltzmann equation with three-phonon, four-phonon and isotope scattering, and wave-like tunnelling between branches, on forces from r²SCAN+rVV10", "program": "The DFT code, phono3py 4.13 and FourPhonon 1.3, with our own scripts for the force constants", "known_error": "In our tests near 300 K, some in PBEsol, crystals that were too anharmonic for this method or had imaginary modes came out at 0.3 to 4 times the measured value."}, "notes": ["The crystal is taken as perfectly ordered, and any mixing of its elements on one kind of site, as in a solid solution, would usually lower the conductivity, and greatly if their masses differ widely.", "An element's sites are numbered in the order in which the structure lists them.", "Wavevectors q are in the reciprocal axes of the conventional cell.", "The vibrations are calculated without spin–orbit coupling, which can shift them with such heavy atoms.", "The remaining notes are on the crystal's structure and ground state.", "Without spin–orbit coupling, the gap in r²SCAN+rVV10 of a compound of Pb, Bi or Po can be far wider than the real one, as it is in PbTe and Bi₂Te₃.", "With spin–orbit coupling a gap in r²SCAN+rVV10 is usually too narrow, so it needn't be nearer the real one than the gap without."], "caution": "Some of these results are doubtful; see the notes after them.", "values": {"conductivity_W_per_m_K": null}, "structure": {"cell": {"a": 6.844, "b": 8.696, "c": 10.667, "alpha": 75.38, "beta": 72.25, "gamma": 73.34}, "sites": [["Tl", "2i", 0.0748, 0.165, 0.128], ["Bi", "2i", 0.318, 0.6292, 0.1637], ["Bi", "2i", 0.4215, 0.2538, 0.53], ["Cl", "2i", 0.0874, 0.2463, 0.8026], ["Cl", "2i", 0.1738, 0.3479, 0.3612], ["Cl", "2i", 0.2556, 0.4893, 0.9865], ["Cl", "2i", 0.2775, 0.8497, 0.326], ["Cl", "2i", 0.3027, 0.9467, 0.6231], ["Cl", "2i", 0.3595, 0.8708, 0.969], ["Cl", "2i", 0.3527, 0.5462, 0.6485]], "relaxed_in": "r²SCAN+rVV10", "starting_structure": "a calculated one from the Materials Project"}, "ground_state": {"method": "r²SCAN+rVV10", "program": "dft", "energy_above_hull_meV_per_atom": 0, "magnetic_order": "none"}, "notes_on_the_results": {"notes": ["The conductivity isn't settled, since in displacements as large as thermal motion's at 600 K the cubic forces are 31.3% of the harmonic ones, and we trust force constants of the lattice at rest only up to 30%. The fitted force constants give no imaginary phonon.", "Its phonons' widths are on average 33.5% of their frequencies, counting none as over 100%, where we trust this perturbation theory only up to 8%. Without four-phonon scattering, whose calculated rates are unsure once they are so high, the mean width would be 18.5%. The solution itself came to 0.30 W/(m K), as a mean over directions. That and the figures below may be far off, and count as no values. In our tests, crystals that were too anharmonic mostly came out at 0.4 to 0.9 times their measured conductivities, but CuI at 4 times. The force constants were fitted to the forces in 142 randomly displaced supercells, with Born charges found by perturbation theory with r²SCAN.", "By direction, the solution came to 0.28 W/(m K) along a, 0.33 along b and 0.31 along c, and its principal values are 0.26, 0.30 and 0.34. The lowest lies 29° from the normal to b and c.", "The heat capacity is 1.44 MJ/(m³ K). In displacements as large as classical thermal motion's, the cubic forces are 31% of the harmonic ones. The strongest bonds set that figure, which says little of a loosely held atom. Over all the modes, most of which carry little heat, the phonons' widths are on average 33.5% of their frequencies, and would be 18.5% without four-phonon scattering. Four-phonon collisions make 40% of the scattering of those that carry the heat.", "Half of the heat is carried by phonons below 29 cm⁻¹, and nine tenths below 205, in a spectrum that reaches 285. Half is carried by free paths of over 0.28 nm, in modes that hold 2.6% of the heat capacity. Half is carried by phonons that are faster than 0.97 km/s, and half by those that live longer than 0.39 ps. These medians follow whichever modes still carry the heat, so more scattering can raise them.", "By frequency, in steps of 25 cm⁻¹ from zero, the shares of the heat are 47, 11, 6, 6, 5, 6, 3, 4, 4 and 3%, with 3% above 250. By branch, counted from the lowest at each wavevector, the first 6 carry 17, 22, 7, 2, 2 and 1%, and the other 54 together 48%.", "These are the 8 modes with the largest shares of the heat on this mesh of 315 wavevectors, each with its number of equivalent wavevectors, its frequency, speed and lifetime, and their joint share: branch 1 at q = (1/9, 0, 1/5), ×2, 8 cm⁻¹, 1.5 km/s, 5.5 ps, 2.8%; branch 2 at q = (0, 1/7, 0), ×2, 8 cm⁻¹, 1.4 km/s, 7.0 ps, 2.8%; branch 2 at q = (0, 0, 1/5), ×2, 10 cm⁻¹, 1.4 km/s, 5.5 ps, 2.7%; branch 3 at q = (1/9, 0, 0), ×2, 13 cm⁻¹, 2.1 km/s, 2.6 ps, 2.5%; branch 2 at q = (1/9, 0, 0), ×2, 8 cm⁻¹, 1.3 km/s, 5.9 ps, 2.2%; branch 2 at q = (1/9, 0, 1/5), ×2, 11 cm⁻¹, 1.4 km/s, 4.8 ps, 2.1%; branch 1 at q = (1/9, 0, 0), ×2, 7 cm⁻¹, 1.2 km/s, 5.8 ps, 1.9%; branch 1 at q = (0, 1/7, 0), ×2, 6 cm⁻¹, 1.1 km/s, 6.7 ps, 1.7%. The modes nearest Γ also stand for the longer waves that the mesh misses, so their shares, and those of the lowest frequencies, depend on the mesh. The four-phonon rates are sampled at random, so the lifetime and share of a mode that is scattered mostly that way can be far off.", "It would be 11% higher without four-phonon scattering, the same with one isotope of each element, and the same by relaxation times, which treat every collision as resisting the flow. Tunnelling between modes gives 88% of it, or 0.26 W/(m K), which is left out of the shares of the heat above. In grains of 100 nm, whose walls scatter every phonon, it is 0.30 W/(m K), or 100% as much. That includes 0.26 W/(m K) of tunnelling, which was calculated again with the walls' scattering added to the modes' widths. Of the heat in those grains, tunnelling aside, half is carried below 31 cm⁻¹ and nine tenths below 208, and the lowest three branches carry 45%. With tunnelling, the conductivity within such a grain is 0.28 W/(m K) along a, 0.33 along b and 0.31 along c. Tunnelling isn't calculated again for the mean values without four-phonon scattering and with one isotope of each element, but is held at 0.26 W/(m K).", "By the fitted force constants, the lowest optical mode at Γ is 20 cm⁻¹, with 61% of its kinetic energy on Tl, 21% on Bi (19% on Bi2) and 18% on Cl; and the lowest mode of the waves that double the cell, at q = (0, 0, 1/2), is 13 cm⁻¹, with 45% of its kinetic energy on Bi (33% on Bi2 and 12% on Bi1), 28% on Tl and 28% on Cl. Under 40 cm⁻¹ the fit can be off by tens of cm⁻¹, and can hide a weak instability. A mode can be low because its atoms are heavy, so these shares needn't show which atom is held most loosely.", "At 600 K its phonons are strongly damped. Heat then also shifts their frequencies, which is left out, and can change the value by a third or more.", "A separate calculation of its harmonic spectrum, by frozen waves, found no imaginary mode at its own wavevectors."]}, "run_times": {"this_property": ["Drawing of randomly displaced supercells: 3 s on 4 vCPUs (Intel Xeon).", "r²SCAN+rVV10 single point, 142 runs: from 8 s (60 atoms, 2 k-points) to 34 s (100 atoms, 4 k-points) on 16 vCPUs (AMD EPYC), summing to 36 min.", "r²SCAN+rVV10 single point, 4 runs (60 atoms, 1 k-point): 16 to 18 s each on 4 vCPUs (AMD EPYC), summing to 66 s.", "r²SCAN DFPT permittivity and Born charges with their ground state (20 atoms, 18 k-points, further k-points of its own for the field's response): 37 s on 16 vCPUs (AMD EPYC).", "phono3py and FourPhonon, phonon Boltzmann transport with three-phonon scattering and randomly sampled four-phonon processes, after a fit of force constants to given forces (20 atoms, 315 three-phonon q-points): 20 min on 16 vCPUs (AMD EPYC).", "Together these used 15 vCPU-hours."]}}